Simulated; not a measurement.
{"formula": "BaZnSiS4", "space_group": "Fdd2", "property": "spin–orbit splittings at the band edges", "method": {"name": "r²SCAN with spin–orbit coupling", "program": "dft", "known_error": "In our tests on 11 semiconductors with no atom heavier than tellurium, r²SCAN's split-off energies were typically 5% under the measured ones (in Carrier and Wei, arXiv:cond-mat/0403409), while its gaps are usually too narrow, and its spin splittings have had only one test against measurement (Sakano et al., arXiv:1205.3005)."}, "notes": ["The bands, and so the gap, were made self-consistent with spin–orbit coupling, with no atom moved.", "Coordinates of k are in the reciprocal axes of the conventional cell.", "The remaining notes are on the crystal's structure and ground state.", "The gap in r²SCAN+rVV10 is typically 20 to 30% too narrow, by our tests."], "values": {"r²SCAN_gap_without_the_coupling_eV": 3.43, "r²SCAN_gap_with_the_coupling_eV": 3.43, "valence_top_at": "zone-boundary point k = (0.5, 0.5, 0.5)", "conduction_bottom_at": "Γ", "valence_spin_splitting_meV": 0, "valence_spin_splitting_coefficient_α_eV_Å": "under 0.05", "conduction_spin_splitting_meV": 0, "conduction_spin_splitting_coefficient_α_eV_Å": "under 0.05"}, "structure": {"cell": {"a": 20.866, "b": 21.753, "c": 12.105}, "sites": [["Ba", "8a", 0, 0, 0], ["Ba", "8a", 0, 0, 0.4939], ["Ba", "16b", 0.0021, 0.2493, 0.997], ["Zn", "16b", 0.0757, 0.3746, 0.2889], ["Zn", "16b", 0.111, 0.3757, 0.7547], ["Si", "16b", 0.0686, 0.125, 0.2087], ["Si", "16b", 0.1101, 0.1252, 0.7495], ["S", "16b", 0.0254, 0.375, 0.6371], ["S", "16b", 0.0308, 0.1244, 0.8588], ["S", "16b", 0.0517, 0.126, 0.3809], ["S", "16b", 0.0569, 0.3752, 0.1037], ["S", "16b", 0.1172, 0.2023, 0.6407], ["S", "16b", 0.1176, 0.0488, 0.6393], ["S", "16b", 0.1188, 0.0478, 0.1425], ["S", "16b", 0.1192, 0.2015, 0.141]], "relaxed_in": "r²SCAN+rVV10", "starting_structure": "a guess, made by putting other elements into another crystal's structure, and relaxing or resizing it with learned potentials"}, "ground_state": {"method": "r²SCAN+rVV10", "program": "dft", "energy_above_hull_meV_per_atom": 3, "magnetic_order": "none"}, "notes_on_the_results": {"notes": ["Without the coupling, neither edge is a threefold level that lies clear of the other bands, so no split-off energy is given.", "Spins at the valence edge: the band's two branches lie within 1 meV of each other. Near the zone-boundary point k = (0.5, 0.5, 0.5) they have no splitting that is linear in k, or one with a coefficient under 0.05 eV Å. The fit gives about 0.014, which is too small to be resolved here.", "Spins at the conduction edge: the band's two branches lie within 1 meV of each other. Near Γ they have no splitting that is linear in k, or one with a coefficient under 0.05 eV Å."]}, "run_times": {"this_property": ["r²SCAN single point (56 atoms, 2×2×2 k-mesh): 45 s on 4 vCPUs (AMD EPYC).", "r²SCAN single point (56 atoms, 3×3×3 k-mesh): 26 s on 16 vCPUs (AMD EPYC).", "r²SCAN single point with band energies, 2 runs (56 atoms, 2×2×2 k-mesh): 57 s (bands at 26 k-points) and 64 s (bands at 36 k-points) on 16 vCPUs (AMD EPYC).", "r²SCAN+SOC single point with band energies (56 atoms, 2×2×2 k-mesh, with a search for the band edges over many further k-points): 9.3 min on 16 vCPUs (AMD EPYC).", "Together these used 3.2 vCPU-hours."]}}